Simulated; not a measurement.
{"formula": "Ba2Bi2S5", "space_group": "C2/m", "property": "refractive index and optical absorption", "method": {"name": "r²SCAN+rVV10 by independent particles, moved to HSE06's gap, without excitons, local fields, phonons or spin–orbit coupling", "program": "dft", "known_error": "In our tests on 54 crystals with direct gaps over 1.2 eV, it missed the refractive index measured below the gap by 3% on average, while Abbe numbers were about a quarter too high, and absorption near the edge was often only half the measured."}, "notes": ["If p, d or f levels of Bi form a band edge, spin–orbit coupling mixes them, which can brighten a weak or forbidden transition, though not one that parity forbids, and can shrink the spread between polarisations.", "The onsets share the error of HSE06's gap. In our tests on 56 compounds of Tl, Pb or Bi, HSE06 without spin–orbit coupling missed the measured gap by 0.5 eV on average, and was usually too wide.", "Coordinates of k are in the reciprocal axes of the conventional cell.", "The remaining notes are on the crystal's structure and ground state.", "Without spin–orbit coupling, the gap in r²SCAN+rVV10 of a compound of Pb, Bi or Po can be far wider than the real one, as it is in PbTe and Bi₂Te₃.", "With spin–orbit coupling a gap in r²SCAN+rVV10 is usually too narrow, so it needn't be nearer the real one than the gap without."], "caution": "Some of these results are doubtful; see the notes after them.", "values": {"refractive_index_at_long_wavelengths": 2.91, "electronic_permittivity": 8.47, "refractive_index_at_589_nm": 3.69, "refractive_index_at_589_nm_by_polarisation": {"at 49° from a": 3.1, "at 14° from c": 3.85, "along b": 4.05}, "birefringence_at_long_wavelengths": 0.249, "birefringence_at_589_nm": 0.951, "abbe_number": null, "onset_of_direct_absorption_at_1_per_μm_eV": 2.15, "onset_above_band_gap_eV": 0.17, "onset_of_direct_absorption_at_10_per_μm_eV": 2.28, "direct_absorption_at_589_nm_per_μm": 0.36, "efficiency_of_an_ideal_solar_cell_0.5_μm_thick_by_direct_absorption_percent": 18.3}, "structure": {"cell": {"a": 14.515, "b": 5.364, "c": 8.436, "beta": 125.01}, "sites": [["Ba", "4i", 0.3808, 0, 0.7336], ["Bi", "4i", 0.1113, 0, 0.8082], ["S", "2a", 0, 0, 0], ["S", "4i", 0.122, 0, 0.492], ["S", "4i", 0.3553, 0, 0.0918]], "relaxed_in": "r²SCAN+rVV10", "starting_structure": "a calculated one from the Alexandria database"}, "ground_state": {"method": "r²SCAN+rVV10", "program": "dft", "energy_above_hull_meV_per_atom": 90, "magnetic_order": "none"}, "notes_on_the_results": {"notes": ["Every transition is moved up by 0.34 eV, which makes the least direct gap 2.07 eV, as in HSE06. The band gap in HSE06 is 1.97 eV, and without phonons nothing is absorbed between the two.", "The transition across r²SCAN+rVV10's least direct gap, at the zone-boundary point k = (1, 0, −0.5), is weak: its Kane energy 2|p|²/m is 0.72 eV, as a mean over polarisations. The first transition at that point whose mean Kane energy is 1 eV or more lies 0.86 eV higher.", "Some polarisation reaches 1 per μm at 2.10 eV, and at 2.43 eV all of them do, a spread of 0.33 eV. The first polarisation lies at 17° from a and the last at 46° from a, 64° apart.", "Up to 9 eV, the mean ε₂, smoothed, has a peak of 12 at 3.7 eV.", "Light of 589 nm lies above the direct gap, so the index there is the real part of a complex one, which we haven't tested and which can change fast with the wavelength. The mean index rises by 0.4342 from 656 to 486 nm, for an Abbe number of 6.2, which doesn't count, since the crystal absorbs at or near those wavelengths.", "Sunlight (AM1.5G) offers 15.2 mA/cm² above the band gap of 1.97 eV, of which a film 500 nm thick on a mirror, with no reflection at its front, absorbs 11.9 by direct transitions. With only the radiative loss of a perfect absorber with that gap, a film's efficiency would be 18.3%.", "Spin–orbit coupling, which is left out, narrows the least direct gap by 0.76 eV, and may move the onsets by as much. The absorption at 589 nm could then be much stronger. A solar cell's efficiency could be far from this one."]}, "run_times": {"this_property": ["HSE06 single point with band energies (9 atoms, 45 k-points, bands at 7 k-points): 21 s on 16 vCPUs (AMD EPYC).", "r²SCAN+rVV10 single point with independent-particle optics, 2 runs (9 atoms, 72 k-points): 26 s (1 k-point for the optics, 28 empty bands) and 5.0 min (58 empty bands) on 4 vCPUs (AMD EPYC).", "Together these used 27 vCPU-minutes."]}}